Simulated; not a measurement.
{"formula": "BiMnO3", "space_group": "C2/c", "property": "electronic permittivity and Born charges", "method": {"name": "HSE06 perturbation theory, with the ions held, on the structure from r²SCAN+U (U = 1.7 eV on Mn), in its magnetic order", "program": "dft", "known_error": "In our tests of HSE06 on 15 magnetic insulators, beside four in which it gave no value or didn't finish, the electronic permittivity was typically 6% from the measured one, and no crystal's mean error was much over 10%, except in two compounds of Eu, whose values were 20 and 51% too high."}, "notes": ["The structure's stability wasn't tested in HSE06.", "The values leave out spin–orbit coupling.", "The remaining notes are on the crystal's structure and ground state.", "In our tests on oxides, the gap in r²SCAN with a U missed measured ones by 0.5 eV on average, and was about as often too wide as too narrow.", "r²SCAN+U can choose the wrong magnetic order, or give one to a crystal that really has none."], "caution": "Some of these results are doubtful; see the notes after them.", "values": {"electronic_permittivity": null, "refractive_index": null, "principal_refractive_indices": null, "birefringence": null, "reflectance_below_the_gap": null, "electronic_polarisability_Å3_per_formula_unit": null, "electronic_permittivity_tensor": null, "born_charges_e": null}, "structure": {"cell": {"a": 9.582, "b": 5.634, "c": 9.891, "beta": 110.74}, "sites": [["Bi", "8f", 0.1366, 0.2163, 0.626], ["Mn", "4c", 0.25, 0.25, 0], ["Mn", "4e", 0, 0.2131, 0.25], ["O", "8f", 0.0981, 0.173, 0.0813], ["O", "8f", 0.1465, 0.4323, 0.3685], ["O", "8f", 0.147, 0.0455, 0.8358]], "relaxed_in": "r²SCAN+U (U = 1.7 eV on Mn)", "starting_structure": "a calculated one from the Materials Project"}, "ground_state": {"method": "r²SCAN+U", "program": "dft", "energy_above_hull_meV_per_atom": 23, "magnetic_order": "ferromagnetic"}, "notes_on_the_results": {"notes": ["The numbers that follow are only as calculated, and are too unsure to count as results. The response to a field didn't converge with the k-points of our usual mesh, and a run on a finer one gave no result.", "Electronic permittivity ε∞, with the ions held: 6.22 along b, and from 6.44 to 7.12 in the plane of a and c, with a mean of 6.60. Well below the gap and above the vibrations, the mean gives a refractive index of 2.568, and the birefringence is 0.174.", "Born charges in e, as means over directions: Bi +4.55 (principal values +3.87, +4.60 and +5.18), Mn1 +3.66 (principal values +2.56, +3.81 and +4.63), Mn2 +3.62 (principal values +2.78, +3.31 and +4.76), O1 −2.75 (principal values −3.26, −3.08 and −1.91), O2 −2.68 (principal values −3.66, −2.36 and −2.00), O3 −2.76 (principal values −3.61, −2.74 and −1.94).", "Where the gap without exact exchange is narrow or closed, as it is here, HSE06's electronic permittivity can be far off."]}, "run_times": {"this_property": ["HSE06 single point (20 atoms, 32 k-points, spin-polarised): 2.8 min on 16 vCPUs (AMD EPYC).", "HSE06 DFPT permittivity and Born charges with their ground state (20 atoms, 32 k-points, spin-polarised): 30 min on 32 vCPUs (Intel Xeon).", "PBEsol+U single point, 4 runs (20 atoms, spin-polarised): from 10 s (24 k-points, light settings) to 15 s (32 k-points) on 4 vCPUs (Intel Xeon), summing to 47 s.", "PBEsol+U single point (20 atoms, 160 k-points, spin-polarised): 9 s on 16 vCPUs (AMD EPYC).", "PBEsol+U search for the lowest filling of the orbitals, 2 runs (20 atoms, 15 k-points, spin-polarised, light settings): 10 to 13 s each on 4 vCPUs (Intel Xeon).", "PBEsol+U single point with band energies, 3 runs (20 atoms, 160 k-points, spin-polarised): from 14 s (bands at 45 k-points) to 35 s (bands at 164 k-points) on 16 vCPUs, summing to 66 s.", "HSE06 DFPT permittivity and Born charges with their ground state, unfinished (20 atoms, 147 k-points, spin-polarised): 12 h on 32 vCPUs (AMD EPYC).", "Together these used 393 vCPU-hours."]}}